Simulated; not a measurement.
{"property": "formation energy and charge levels of a defect in a 2D semiconductor or insulator", "host": "monolayer SnS₂ (1T)", "formula": "SnS2", "defect": "a vacancy on a site of Sn beside a vacancy on a site of S", "symbol": "v_Sn–v_S", "series": ["Atoms on a site of Sn, beside a vacancy on a site of S, in monolayer SnS₂, with what is put in changing", "Monolayers with a vacancy on the site of a cation beside a vacancy on the site of an anion, with the host changing"], "method": "Plane-wave PAW DFT in our DFT code, on a free-standing monolayer that repeats only in its plane, with no symmetry and no vibrations. r²SCAN+rVV10 made 83 rough relaxations in a cell of 36 sites at one k-point, from different sites, remade bonds, random moves and net spins, and from the lowest neutral shapes among 120 relaxations in the learned potential PET-MAD and in another. r²SCAN+rVV10 relaxed the lowest few at each charge in the main cell of 108 sites at Γ, and HSE06, which has no dispersion here, relaxed the lowest few of those, and each charge's shape at the next. r²SCAN+rVV10 also tried HSE06's lowest. rev-vdW-DF2 relaxed only r²SCAN+rVV10's lowest, or failing that HSE06's. Each of these three functionals has its own lattice, which is held. Forces were brought under 0.025 eV/Å. The charges from −2 to +2 were tried. The screened hybrid is a single point on HSE06's structure. It is r²SCAN with a share of exact exchange that follows the sheet's calculated screening, from 13% at short range to 100% at long range. Spin–orbit coupling is only in the values that name it, which are single points with any moment along the normal. Each listed charge's lowest state in the main cell was tested by our DFT code's search for lower electronic states. A charged cell is corrected to a lone defect by our own form of the dielectric-slab correction (after Komsa and others, Phys. Rev. X 4, 031044), with r²SCAN+rVV10's static polarisabilities and the far atoms' potentials.", "lab_check_and_known_error": "This kind missed its lab check for levels, sites and ionisation energies, and passed it for the type of doping. The levels were measured by tunnelling in Mo and W dichalcogenides on substrates, while these sheets are free, and are themselves uncertain by 0.1 to 0.35 eV. With spin–orbit shifts added, HSE06's one-electron levels missed 21 measured depths by 0.30 eV on average (14% of the gap, against a mark of 10%), mostly by being shallower, and ordered 87% of clearly different pairs rightly. Its charge transition levels missed 12 by 0.29 eV (15%), the screened hybrid's by 0.27 (14%), and both ordered only 55% rightly. HSE06 had the measured type of doping in 24 of 26 cases, and the site, shape or spin in 10 of 14, some of them measured on thicker crystals, and two hosts' ionisation energies missed by 3% on average. Before doubtful measurements were set aside those were 25 of 29, 10 of 15 and, for three hosts, 6%. No formation energy was checked against a measurement. In r²SCAN+rVV10, and mostly in Mo and W dichalcogenides, a cell about twice as large moved formation energies and levels by 0.02 eV on average (under 1% of the mean energy or gap), though a shallow carrier's can move by 0.2. In that functional VASP repeated 49 formation energies to 0.02 eV on average (0.7% of their mean size), and 99 levels to under 0.01 eV (0.3% of the gap). In 59 cases from across this kind, a search with three times the starts found an HSE06 state that was over 0.1 eV lower (4% of a typical gap) at 10 of 195 charges, by up to 0.85 eV, though at none in a Mo or W dichalcogenide.", "definitions": "A defect counts as named while its guests stay near their sites and no other atom leaves its own by most of a bond. Other defects of the same atoms, such as swaps, weren't searched in full. Charge transition levels are thermodynamic, between the lowest shapes and spins found at each charge, and include the weakly screened energy of charging a sheet in vacuum. Of the band gaps, only the screened hybrid's and G₀W₀'s have that energy too, so a level just beyond another method's edge (a negative depth) can be inside a free sheet's gap. The screened hybrid's depths can be a few tenths of an eV too large, as its gap is mostly wider than G₀W₀'s and lacks spin–orbit coupling. A substrate or a dielectric would narrow the gap, and make donors and acceptors shallower. A carrier spreads over the cell if its mean weight on the outer half of the atoms is over 60% of that on all. A charge that is only such a carrier isn't counted, and a method that doesn't hold a charge has no value for its levels. A defect that is positive at mid-gap acts as a donor, and one that is negative as an acceptor, while a neutral one may still be a deep trap. There two charges are given where a level lies within 0.1 eV, and a neutral defect's spread carrier counts as given up. The screening length is 2π times the in-plane polarisability. One-electron levels are Kohn–Sham eigenvalues above that method's valence band, aligned by the far atoms with no charge correction. They're among the ten bands on either side of the last filled one, less those that spread over the cell. Without spin or spin–orbit coupling each holds two electrons. HSE06's solid reservoirs have r²SCAN+rVV10's cells, which are scaled to its own minimum unless they hold layers, chains or molecules. In a limit that is rich in one of the host's elements, the monolayer sets the other's, and no further compound is considered. A method in which the monolayer is unstable against its elements has no such limits. Heights count from the bent sheet, and nearest atoms are in Å from the defect's middle, with z along the normal. Moments are Hirshfeld's. A small v is a vacancy.", "notes": ["v_Sn–v_S(-2) fits the model of its charge poorly, so its correction is less sure.", "The charge +3 wasn't tried, and may be stable too.", "In HSE06 the charge -2 is stable over less than 0.15 eV, which is within the method's error."], "host_values": {"lattice_constants_Å": {"HSE06": [3.66], "r²SCAN+rVV10": [3.655], "rev-vdW-DF2": [3.683]}, "bonds_in_HSE06_Å": {"Sn–S": [2.56]}, "band_gap_eV": {"HSE06": 2.52, "screened hybrid": 3.58, "r²SCAN+rVV10": 1.95, "rev-vdW-DF2": 1.48, "r²SCAN+rVV10 with spin–orbit coupling": 1.96, "G₀W₀ from r²SCAN, on HSE06's structure": 3.38}, "valence_band_from_the_vacuum_eV": {"HSE06": -7.44, "screened hybrid": -8.03, "r²SCAN+rVV10": -7.11, "rev-vdW-DF2": -6.95, "r²SCAN+rVV10 with spin–orbit coupling": -7.11}, "static_screening_length_in_r²SCAN+rVV10_Å": 46.2, "carriers_trapped_by_the_perfect_sheet": {"about": "In the same cells and methods, the sheet with no defect was searched for a pair of holes or of electrons that traps itself, from joined atoms and broken bonds, and in HSE06 for a single carrier, from a few distortions. A positive depth means that they are lower trapped than in the band, and a negative one that the state is metastable. No barrier to trapping was calculated, and none of this was checked against a measurement.", "states": [{"carriers": "two holes", "structure_in_HSE06": "Of the host's atoms, these have drawn together: S–S from 3.66 to 2.11 Å. Of the host's atoms, these have drawn apart: S–Sn from 2.56 to 3.73 Å and S–Sn from 2.56 to 3.74 Å. The sheet bends by 0.2 Å across the cell.", "transition": "(+2/0)", "above_the_valence_band_eV": {"HSE06": 0.08, "screened hybrid": 0.51, "r²SCAN+rVV10": -0.37}}]}, "formation_energy_eV_per_formula_unit": {"HSE06": -1.36, "r²SCAN+rVV10": -1.38, "rev-vdW-DF2": -1.11}}, "formation_energy_when_neutral_eV": {"caution": "Some of these results are doubtful; see the notes after them.", "from α-Sn and α-S": {"HSE06": 4.05, "r²SCAN+rVV10": 4.46, "rev-vdW-DF2": 3.84}, "Sn-rich": {"HSE06": 3.37, "r²SCAN+rVV10": 3.77, "rev-vdW-DF2": 3.28}, "S-rich": {"HSE06": 2.69, "r²SCAN+rVV10": 3.08, "rev-vdW-DF2": 2.73}, "notes_on_the_results": {"caution": ["The defect bends or strains the whole cell, so its energies depend on the cell's size, and a substrate would change them."]}}, "energy_to_part_it_into_its_two_neutral_defects_eV": {"HSE06": 2.02, "r²SCAN+rVV10": 2.09, "rev-vdW-DF2": 1.61}, "charge_with_the_Fermi_level_at_mid_gap": {"HSE06": "0", "screened hybrid": "0", "r²SCAN+rVV10": "0", "rev-vdW-DF2": "+1 or 0"}, "charges_stable_within_the_gap": {"HSE06": [2, 0, -2], "screened hybrid": [2, 0, -2]}, "charge_transition_levels": [{"transition": "(+2/+1)", "from_the_vacuum_eV": {"HSE06": -6.3, "screened hybrid": -6.4, "r²SCAN+rVV10": -6.39, "rev-vdW-DF2": -6.54, "r²SCAN+rVV10 with spin–orbit coupling": -6.39}, "above_the_valence_band_eV": {"HSE06": 1.14, "screened hybrid": 1.62, "r²SCAN+rVV10": 0.72, "rev-vdW-DF2": 0.4, "r²SCAN+rVV10 with spin–orbit coupling": 0.72}, "below_the_conduction_band_eV": {"HSE06": 1.38, "screened hybrid": 1.96, "r²SCAN+rVV10": 1.23, "rev-vdW-DF2": 1.08, "r²SCAN+rVV10 with spin–orbit coupling": 1.23}, "notes_on_the_results": {"caution": ["In HSE06 the charge +1 is never the lowest (negative U)."]}}, {"transition": "(+1/0)", "from_the_vacuum_eV": {"HSE06": -6.38, "screened hybrid": -6.5, "r²SCAN+rVV10": -6.5, "rev-vdW-DF2": -6.3, "r²SCAN+rVV10 with spin–orbit coupling": -6.5}, "above_the_valence_band_eV": {"HSE06": 1.06, "screened hybrid": 1.52, "r²SCAN+rVV10": 0.61, "rev-vdW-DF2": 0.65, "r²SCAN+rVV10 with spin–orbit coupling": 0.61}, "below_the_conduction_band_eV": {"HSE06": 1.46, "screened hybrid": 2.06, "r²SCAN+rVV10": 1.34, "rev-vdW-DF2": 0.84, "r²SCAN+rVV10 with spin–orbit coupling": 1.34}, "notes_on_the_results": {"caution": ["In HSE06 the charge +1 is never the lowest (negative U)."]}}, {"transition": "(0/-1)", "from_the_vacuum_eV": {"HSE06": -4.85, "screened hybrid": -5.02, "r²SCAN+rVV10": -5.01, "rev-vdW-DF2": -4.99, "r²SCAN+rVV10 with spin–orbit coupling": -5.01}, "above_the_valence_band_eV": {"HSE06": 2.59, "screened hybrid": 3.0, "r²SCAN+rVV10": 2.11, "rev-vdW-DF2": 1.96, "r²SCAN+rVV10 with spin–orbit coupling": 2.1}, "below_the_conduction_band_eV": {"HSE06": -0.07, "screened hybrid": 0.58, "r²SCAN+rVV10": -0.15, "rev-vdW-DF2": -0.48, "r²SCAN+rVV10 with spin–orbit coupling": -0.15}, "notes_on_the_results": {"caution": ["In HSE06 the charge -1 is never the lowest (negative U)."]}}, {"transition": "(-1/-2)", "from_the_vacuum_eV": {"HSE06": -5.15, "screened hybrid": -5.18, "r²SCAN+rVV10": -5.07, "rev-vdW-DF2": -5.12, "r²SCAN+rVV10 with spin–orbit coupling": -5.07}, "above_the_valence_band_eV": {"HSE06": 2.29, "screened hybrid": 2.85, "r²SCAN+rVV10": 2.04, "rev-vdW-DF2": 1.82, "r²SCAN+rVV10 with spin–orbit coupling": 2.04}, "below_the_conduction_band_eV": {"HSE06": 0.23, "screened hybrid": 0.74, "r²SCAN+rVV10": -0.09, "rev-vdW-DF2": -0.34, "r²SCAN+rVV10 with spin–orbit coupling": -0.08}, "notes_on_the_results": {"caution": ["In HSE06 the charge -1 is never the lowest (negative U)."]}}, {"transition": "(+2/0)", "from_the_vacuum_eV": {"HSE06": -6.34, "screened hybrid": -6.45, "r²SCAN+rVV10": -6.45, "rev-vdW-DF2": -6.42, "r²SCAN+rVV10 with spin–orbit coupling": -6.44}, "above_the_valence_band_eV": {"HSE06": 1.1, "screened hybrid": 1.57, "r²SCAN+rVV10": 0.67, "rev-vdW-DF2": 0.53, "r²SCAN+rVV10 with spin–orbit coupling": 0.67}, "below_the_conduction_band_eV": {"HSE06": 1.42, "screened hybrid": 2.01, "r²SCAN+rVV10": 1.29, "rev-vdW-DF2": 0.96, "r²SCAN+rVV10 with spin–orbit coupling": 1.29}}, {"transition": "(0/-2)", "from_the_vacuum_eV": {"HSE06": -5.0, "screened hybrid": -5.1, "r²SCAN+rVV10": -5.04, "rev-vdW-DF2": -5.05, "r²SCAN+rVV10 with spin–orbit coupling": -5.04}, "above_the_valence_band_eV": {"HSE06": 2.44, "screened hybrid": 2.92, "r²SCAN+rVV10": 2.07, "rev-vdW-DF2": 1.89, "r²SCAN+rVV10 with spin–orbit coupling": 2.07}, "below_the_conduction_band_eV": {"HSE06": 0.08, "screened hybrid": 0.66, "r²SCAN+rVV10": -0.12, "rev-vdW-DF2": -0.41, "r²SCAN+rVV10 with spin–orbit coupling": -0.11}}], "agreement_of_the_methods": "HSE06, r²SCAN+rVV10 and rev-vdW-DF2 agree on the sign of the formation energy from the elements, and span 0.62 eV, or 14% of the largest. HSE06, screened hybrid, r²SCAN+rVV10 and rev-vdW-DF2 agree on its charge at mid-gap, though a level lies close to there. From the vacuum, the 4 functionals' (+2/+1) levels span 0.24 eV, or 10% of HSE06's gap. From the vacuum, the 4 functionals' (+1/0) levels span 0.20 eV, or 8% of HSE06's gap. From the vacuum, the 4 functionals' (0/-1) levels span 0.17 eV, or 7% of HSE06's gap. From the vacuum, the 4 functionals' (-1/-2) levels span 0.11 eV, or 4% of HSE06's gap. From the vacuum, the 4 functionals' (+2/0) levels span 0.11 eV, or 4% of HSE06's gap. From the vacuum, the 4 functionals' (0/-2) levels span 0.10 eV, or 4% of HSE06's gap.", "states": [{"charge": 2, "method": "HSE06", "net_spin_μB": 0, "structure": "One S lies 1.01 Å along the normal and 0.74 Å sideways from a site of Sn, with 2 S at 2.04 and 2.08 Å. From it, that site's other neighbours are 2 S at 3.44 and 3.48 Å. A site of S is empty, and around it Sn–Sn is 4.11 Å, against 3.66 Å in the perfect sheet. A site of S is empty, and around it Sn–Sn is 4.13 Å, against 3.66 Å in the perfect sheet. The sheet bends by 0.3 Å across the cell.", "Bader_charges_e": ["S +0.01"], "one_electron_levels_in_the_gap_eV": {"HSE06": ["0.04: filled, 93% on S, 7% on Sn", "0.22: filled, 93% on S, 7% on Sn"], "r²SCAN+rVV10 with spin–orbit coupling": ["0.09 (×2): filled", "0.25 (×2): filled"]}, "charge_correction_eV": 2.38, "nearest_atoms": ["S 0.49 -0.82 1.10", "S 0.42 -1.77 -0.74", "S 2.38 -1.23 1.75", "S -1.30 0.93 -1.26", "S 2.24 0.95 -1.34", "Sn -1.37 -3.47 -0.09", "Sn 2.49 3.13 -0.38", "Sn -3.40 0.12 -0.33", "Sn -1.62 3.17 -0.40", "Sn 2.40 -3.40 0.28", "S -3.10 -2.17 -1.42", "S 2.24 5.06 1.25", "S -1.38 5.05 1.24", "S 0.40 -4.34 1.55", "S -4.93 -1.03 1.32", "S -3.15 -4.24 1.45", "Sn 4.08 -0.01 0.00", "S 4.09 2.13 1.39", "S 0.44 4.08 -1.60", "S -3.30 2.11 1.27"], "next_states_found": [{"higher_by_eV": {"HSE06": 1.75}, "net_spin_μB": 2, "structure": "One S lies 0.11 Å from the sheet's middle plane, with 1 S at 2.05 Å and 1 Sn at 2.44 Å. A site of Sn is empty, and around it S–S is 3.03, 3.43, 3.52, 3.62 and 3.74 Å, against 3.59 and 3.66 Å in the perfect sheet. A site of S is empty, and around it Sn–Sn is 3.79 Å, against 3.66 Å in the perfect sheet. A site of S is empty, and around it Sn–Sn is 4.10 Å, against 3.66 Å in the perfect sheet. Of the host's atoms, these have drawn apart: S–Sn from 2.56 to 3.50 Å. The sheet bends by 0.4 Å across the cell."}]}, {"charge": 1, "method": "HSE06", "net_spin_μB": 1, "structure": "One S lies 0.90 Å along the normal and 0.69 Å sideways from a site of Sn, with 2 S at 2.04 and 2.08 Å. From it, that site's other neighbours are 2 S at 3.43 Å. A site of S is empty, and around it Sn–Sn is 4.13 Å, against 3.66 Å in the perfect sheet. A site of S is empty, and around it Sn–Sn is 3.99 Å, against 3.66 Å in the perfect sheet. The sheet bends by 0.4 Å across the cell.", "largest_moments_μB": ["Sn 0.32", "S 0.15", "S 0.14", "S 0.13", "S 0.12"], "Bader_charges_e": ["S -0.02"], "one_electron_levels_in_the_gap_eV": {"HSE06": ["0.06: up, filled, 93% on S, 7% on Sn", "0.37: up, filled, 92% on S, 8% on Sn", "1.32: up, filled, 65% on S, 35% on Sn", "0.11: down, filled, 93% on S, 7% on Sn", "0.43: down, filled, 92% on S, 8% on Sn", "2.30: down, empty, 64% on S, 36% on Sn"], "r²SCAN+rVV10 with spin–orbit coupling": ["0.13: filled", "0.17: filled", "0.40: filled", "0.44: filled", "1.21: filled", "1.76: empty"]}, "charge_correction_eV": 0.61, "nearest_atoms": ["S 0.70 -0.80 0.99", "S 0.73 -1.84 -0.81", "S 2.57 -1.20 1.71", "S -1.20 0.84 -1.35", "Sn -1.27 -3.35 0.29", "S 2.40 0.93 -1.43", "Sn -3.29 0.02 -0.41", "Sn -1.50 3.07 -0.47", "Sn 2.63 3.09 -0.46", "Sn 2.50 -3.43 0.27", "S -1.26 4.97 1.18", "S 2.36 4.99 1.19", "S -3.06 -2.25 -1.42", "S -4.84 -1.07 1.33", "Sn 4.21 -0.06 -0.06", "S 4.23 2.10 1.33", "S 0.67 -4.43 1.72", "S 0.55 4.02 -1.66", "S -3.15 2.01 1.20", "S -3.24 -4.39 1.61"], "next_states_found": [{"higher_by_eV": {"HSE06": 0.41}, "net_spin_μB": 1, "structure": "One S lies 0.12 Å along the normal and 1.39 Å sideways from a site of Sn, with 1 S at 2.06 Å and 1 Sn at 2.45 Å. From it, that site's other neighbours are 3 S at 3.45 and 3.50 (×2) Å. Around a taken site of Sn, S–S has closed from 3.59 to 3.04 Å. A site of S is empty, and around it Sn–Sn is 3.79 Å, against 3.66 Å in the perfect sheet. A site of S is empty, and around it Sn–Sn is 4.13 Å, against 3.66 Å in the perfect sheet. Of the host's atoms, these have drawn apart: S–Sn from 2.56 to 3.54 Å. The sheet bends by 0.5 Å across the cell."}, {"higher_by_eV": {"HSE06": 0.41}, "net_spin_μB": 1, "structure": "A site of Sn is empty, and around it S–S is 2.12, 3.03, 3.16, 3.42, 3.53, 3.58 (×2) and 3.74 Å, against 3.59 and 3.66 Å in the perfect sheet. A site of S is empty, and around it Sn–Sn is 4.15 Å, against 3.66 Å in the perfect sheet. The two sites are 2.57 Å apart. Of the host's atoms, these have drawn together: S–S from 3.59 to 2.12 Å. The sheet bends by 0.5 Å across the cell."}]}, {"charge": 0, "method": "HSE06", "net_spin_μB": 0, "structure": "A site of Sn is empty, and around it S–S is 2.12, 3.27, 3.54, 3.60, 3.65, 3.71 (×2) and 3.74 Å, against 3.59 and 3.66 Å in the perfect sheet. A site of S is empty, and around it Sn–Sn is 4.12 Å, against 3.66 Å in the perfect sheet. The two sites are 2.57 Å apart. Of the host's atoms, these have drawn together: S–S from 3.59 to 2.12 Å. The sheet bends by 0.6 Å across the cell.", "one_electron_levels_in_the_gap_eV": {"HSE06": ["0.09: filled, 93% on S, 7% on Sn", "0.15: filled, 92% on S, 8% on Sn", "0.30: filled, 93% on S, 7% on Sn", "0.52: filled, 95% on S, 5% on Sn"], "r²SCAN+rVV10 with spin–orbit coupling": ["0.05 (×2): filled", "0.10 (×2): filled", "0.16 (×2): filled", "0.38 (×2): filled", "0.66 (×2): filled"]}, "nearest_atoms": ["S -1.37 -2.00 0.79", "S -0.23 -2.73 -0.84", "S 1.63 -0.04 -0.95", "Sn 2.06 2.15 -0.19", "S -1.94 0.11 -2.06", "S 2.06 -2.21 2.04", "Sn -2.02 2.15 -0.79", "S -3.49 1.05 0.97", "Sn 3.50 -1.04 0.41", "S 1.74 4.13 1.29", "S -1.85 4.05 1.04", "Sn -3.51 -1.03 -0.54", "Sn 1.83 -4.11 0.54", "S 3.68 1.22 1.61", "S 0.10 3.14 -1.69", "Sn -1.90 -4.39 -0.03"], "next_states_found": [{"higher_by_eV": {"HSE06": 0.21}, "net_spin_μB": 0, "structure": "One S lies 1.34 Å sideways from a site of Sn, with 1 S at 2.05 Å and 1 Sn at 2.46 Å. From it, that site's other neighbours are 3 S at 3.38, 3.71 and 3.74 Å. A site of S is empty, and around it Sn–Sn is 4.10 Å, against 3.66 Å in the perfect sheet. A site of S is empty, and around it Sn–Sn is 3.79 Å, against 3.66 Å in the perfect sheet. Of the host's atoms, these have drawn apart: S–Sn from 2.56 to 3.48 Å. The sheet bends by 0.3 Å across the cell."}, {"higher_by_eV": {"HSE06": 0.35}, "net_spin_μB": 0, "structure": "One S lies 0.91 Å along the normal and 0.68 Å sideways from a site of Sn, with 2 S at 2.04 and 2.07 Å. From it, that site's other neighbours are 2 S at 3.43 and 3.52 Å. A site of S is empty, and around it Sn–Sn is 4.15 Å, against 3.66 Å in the perfect sheet. A site of S is empty, and around it Sn–Sn is 3.87 Å, against 3.66 Å in the perfect sheet. The sheet bends by 0.5 Å across the cell."}]}, {"charge": -1, "method": "HSE06", "net_spin_μB": 1, "structure": "A site of Sn is empty, and around it S–S is 3.02, 3.47, 3.67, 3.70, 3.74 (×2), 3.79 and 3.88 Å, against 3.59 and 3.66 Å in the perfect sheet. A site of S is empty, and around it Sn–Sn is 4.12 Å, against 3.66 Å in the perfect sheet. The two sites are 2.57 Å apart. The sheet bends by 0.4 Å across the cell.", "largest_moments_μB": ["S 0.49", "S 0.45"], "one_electron_levels_in_the_gap_eV": {"HSE06": ["0.14 (×2): up, filled, 92% on S, 8% on Sn", "0.32: up, filled, 94% on S, 6% on Sn", "0.40: up, filled, 95% on S, 5% on Sn", "0.68: up, filled, 95% on S, 5% on Sn", "0.09 (×2): down, filled, 92% on S, 8% on Sn", "0.14: down, filled, 92% on S, 8% on Sn", "0.27: down, filled, 93% on S, 7% on Sn", "0.39: down, filled, 93% on S, 7% on Sn", "0.72: down, filled, 95% on S, 5% on Sn", "2.39: down, empty, 94% on S, 6% on Sn"], "r²SCAN+rVV10 with spin–orbit coupling": ["0.07 (×2): filled", "0.11 (×2): filled", "0.14 (×2): filled", "0.21: filled", "0.32: filled", "0.36: filled", "0.49 (×2): filled", "0.83 (×2): filled", "1.63: empty"]}, "charge_correction_eV": 0.6, "nearest_atoms": ["S 1.67 -0.04 -1.09", "S -0.02 -3.06 -1.11", "S -1.72 -2.05 1.17", "S -1.92 0.07 -1.86", "Sn 2.06 2.14 -0.28", "S 2.08 -2.22 1.92", "Sn -2.04 2.14 -0.68", "Sn -3.50 -1.07 -0.31", "Sn 3.50 -1.06 0.30", "Sn 1.76 -4.08 0.37", "S 1.76 4.11 1.25", "S -1.84 4.05 1.08", "S -3.55 1.11 1.10", "S 3.67 1.21 1.53", "Sn -1.85 -4.27 0.05", "S 0.06 3.14 -1.68"]}, {"charge": -2, "method": "HSE06", "net_spin_μB": 0, "structure": "A site of Sn is empty, and around it S–S is 3.57, 3.77 (×4), 3.88 (×2) and 4.08 Å, against 3.59 and 3.66 Å in the perfect sheet. A site of S is empty, and around it Sn–Sn is 4.11 Å, against 3.66 Å in the perfect sheet. The two sites are 2.57 Å apart. The sheet bends by 0.2 Å across the cell.", "one_electron_levels_in_the_gap_eV": {"HSE06": ["0.05: filled, 92% on S, 8% on Sn", "0.09: filled, 92% on S, 8% on Sn", "0.13: filled, 93% on S, 7% on Sn", "0.21 (×3): filled, 92% on S, 8% on Sn", "0.42: filled, 92% on S, 8% on Sn", "0.51: filled, 94% on S, 6% on Sn", "0.90 (×2): filled, 95% on S, 5% on Sn"], "r²SCAN+rVV10 with spin–orbit coupling": ["0.06 (×2): filled", "0.11 (×2): filled", "0.16 (×2): filled", "0.22 (×6): filled", "0.52 (×2): filled", "0.65 (×2): filled", "1.04 (×4): filled"]}, "charge_correction_eV": 2.4, "nearest_atoms": ["S 1.79 -0.01 -1.40", "S -1.79 -0.01 -1.41", "S 0.00 -3.34 -1.43", "S -2.04 -2.19 1.66", "S 2.04 -2.19 1.66", "Sn 2.05 2.13 -0.44", "Sn -2.05 2.13 -0.44", "Sn -1.74 -4.07 0.11", "Sn 1.74 -4.07 0.11", "Sn 3.50 -1.08 0.08", "Sn -3.50 -1.08 0.07", "S -1.80 4.07 1.19", "S 1.80 4.08 1.20", "S 3.64 1.17 1.36", "S -3.64 1.17 1.36", "S 0.00 3.13 -1.65"]}], "lowest_neutral_shapes_of_the_search": [{"method": "r²SCAN+rVV10, roughly, in the small cell", "above_the_lowest_eV": 0.0, "net_spin_μB": 0, "structure": "A site of Sn is empty, and around it S–S is 2.14, 3.23, 3.49, 3.58 (×2), 3.64, 3.66 and 3.76 Å, against 3.61 and 3.66 Å in the perfect sheet. A site of S is empty, and around it Sn–Sn is 4.08 Å, against 3.66 Å in the perfect sheet. The two sites are 2.58 Å apart. Of the host's atoms, these have drawn together: S–S from 3.61 to 2.14 Å. The sheet bends by 0.3 Å across the cell."}, {"method": "r²SCAN+rVV10, roughly, in the small cell", "above_the_lowest_eV": 0.03, "net_spin_μB": 0, "structure": "One S lies 1.28 Å sideways from a site of Sn, with 1 S at 2.07 Å and 1 Sn at 2.49 Å. From it, that site's other neighbours are 3 S at 3.31 and 3.70 (×2) Å. A site of S is empty, and around it Sn–Sn is 4.04 Å, against 3.66 Å in the perfect sheet. A site of S is empty, and around it Sn–Sn is 3.74 Å, against 3.66 Å in the perfect sheet. Of the host's atoms, these have drawn apart: S–Sn from 2.57 to 3.36 Å. The sheet bends by 0.2 Å across the cell."}, {"method": "r²SCAN+rVV10, roughly, in the small cell", "above_the_lowest_eV": 0.33, "net_spin_μB": 0, "structure": "One S lies 0.40 Å along the normal and 0.67 Å sideways from a site of Sn, with 2 S at 2.09 and 2.11 Å. From it, that site's other neighbours are 2 S at 3.15 and 3.41 Å. A site of S is empty, and around it Sn–Sn is 3.74 Å, against 3.66 Å in the perfect sheet. A site of S is empty, and around it Sn–Sn is 3.84 Å, against 3.66 Å in the perfect sheet. The sheet bends by 0.2 Å across the cell."}, {"method": "r²SCAN+rVV10, roughly, in the small cell", "above_the_lowest_eV": 0.45, "net_spin_μB": 0, "structure": "A site of Sn is empty, and around it S–S is 2.08, 3.36, 3.67 (×2), 3.80 (×2), 3.83 and 3.87 Å, against 3.61 and 3.66 Å in the perfect sheet. A site of S is empty, and around it Sn–Sn is 4.11 Å, against 3.66 Å in the perfect sheet. The two sites are 2.58 Å apart. Of the host's atoms, these have drawn together: S–S from 3.66 to 2.08 Å. Of the host's atoms, these have drawn apart: S–Sn from 2.57 to 3.59 Å and S–Sn from 2.57 to 3.65 Å."}], "run_times": ["r²SCAN+rVV10 single point in our DFT code (36 atoms): 12 s on 4 vCPUs (AMD EPYC).", "r²SCAN+rVV10 rough relaxations of the search, up to eight in turn, in our DFT code, 14 runs (34 atoms): 52 to 586 s each on 4 vCPUs (AMD EPYC, Intel Xeon).", "relaxations with a learned potential, and not DFT (34 atoms): 12 s on one shared H100.", "relaxations with the learned potential PET-MAD, and not DFT (34 atoms): 74 s on 16 vCPUs (Intel Xeon).", "r²SCAN+rVV10 single point in our DFT code, 7 runs (106 to 108 atoms): 27 to 68 s each on 16 vCPUs (AMD EPYC, Intel Xeon).", "r²SCAN+rVV10 relaxation in our DFT code, 16 runs (106 atoms): 52 to 315 s each on 16 vCPUs (AMD EPYC, Intel Xeon).", "HSE06 single point in our DFT code (108 atoms): 14 s on one H100.", "HSE06 relaxation in our DFT code, 17 runs (106 atoms): 10 to 39 s each on one H200.", "HSE06 search for a lower electronic state in our DFT code, 5 runs (106 atoms): 22 to 26 s each on one H200.", "r²SCAN+rVV10 search for a lower electronic state in our DFT code, 5 runs (106 atoms): 76 to 323 s each on 16 vCPUs (AMD EPYC, Intel Xeon).", "screened hybrid single point in our DFT code (108 atoms): 26 s on one H200.", "screened hybrid single point with a search for a lower electronic state in our DFT code, 5 runs (106 atoms): 29 to 66 s each on one H200.", "rev-vdW-DF2 single point in our DFT code (108 atoms): 23 s on 16 vCPUs (AMD EPYC).", "rev-vdW-DF2 relaxation with a search for a lower electronic state in our DFT code, 5 runs (106 atoms): 58 to 125 s each on 16 vCPUs (AMD EPYC).", "r²SCAN+rVV10 spin–orbit single point in our DFT code (108 atoms): 13 s on one H200.", "r²SCAN+rVV10 spin–orbit single point with a search for a lower electronic state in our DFT code, 4 runs (106 atoms): 10 to 21 s each on one H200.", "r²SCAN+rVV10 spin–orbit single point with a search for a lower electronic state in our DFT code (106 atoms): 10 s on one H100."]}